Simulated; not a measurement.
{"material": "amorphous Ge₁₁Se₈₁S₈", "nominal_atomic_percent": {"Ge": 11.0, "S": 8.0, "Se": 81.0}, "how_its_cells_were_made": "A learned potential (a NEP) cooled 6 melts of about 100 atoms (starting temperature 1200 K) at 0.7 K/ps, under 0.3 GPa, and another, PET-MAD, annealed them. VASP, in r²SCAN+rVV10 without spin, then relaxed each glass's atoms and volume at 0 K. The melts were cooled under a load, which was chosen to bring six trial glasses near their measured densities. So fast a quench leaves more disorder than a real glass has, and the composition may really crystallise or unmix.", "cell": "Number 3 of 6. One cell's values scatter about the glass's.", "atoms_in_the_cell": {"Ge": 11, "S": 8, "Se": 81}, "structure": {"method": "A learned potential's quench, last relaxed in r²SCAN+rVV10 by our DFT code.", "cubic_cell_side_angstrom": 14.609, "positions_angstrom": {"Ge": [[14.13, 3.84, 12.87], [8.17, 6.09, 13.5], [13.65, 0.52, 8.69], [7.03, 10.97, 7.77], [1.55, 0.4, 6.34], [0.81, 8.96, 9.87], [11.52, 2.13, 10.83], [5.3, 7.05, 3.72], [7.65, 8.08, 11.29], [2.12, 6.53, 4.16], [1.37, 5.71, 10.48]], "S": [[11.63, 6.81, 7.93], [3.91, 6.89, 5.45], [10.88, 1.26, 4.09], [4.55, 3.56, 8.67], [8.76, 2.94, 0.04], [1.78, 8.27, 2.74], [11.72, 10.39, 3.4], [13.18, 0.62, 10.88]], "Se": [[7.04, 12.12, 0.98], [8.45, 3.09, 2.26], [8.87, 8.16, 4.18], [0.36, 11.44, 5.04], [0.97, 3.47, 11.01], [12.61, 11.46, 5.14], [14.08, 1.84, 14.13], [0.05, 10.64, 8.41], [2.16, 5.92, 8.25], [8.96, 0.7, 6.8], [9.96, 0.08, 13.48], [2.68, 0.05, 3.16], [5.04, 11.0, 6.46], [4.25, 2.95, 6.54], [10.66, 4.86, 4.99], [6.02, 0.63, 2.26], [7.99, 3.68, 8.63], [2.5, 5.5, 13.82], [1.0, 10.6, 11.55], [7.74, 8.68, 7.84], [6.22, 2.35, 9.43], [10.73, 10.34, 8.1], [1.11, 9.72, 6.46], [8.16, 2.85, 6.41], [5.88, 0.59, 13.11], [8.84, 10.16, 11.39], [0.95, 13.25, 2.27], [8.8, 9.2, 2.06], [11.06, 9.38, 11.34], [4.66, 13.17, 9.26], [0.96, 9.52, 13.65], [1.93, 2.76, 6.32], [11.71, 12.08, 9.33], [14.04, 2.32, 3.97], [11.0, 12.65, 12.89], [7.51, 6.25, 3.97], [9.7, 6.41, 0.71], [7.16, 13.92, 5.99], [9.2, 6.28, 11.37], [0.19, 5.77, 14.12], [4.22, 1.54, 11.78], [2.84, 8.11, 8.83], [6.2, 7.93, 9.42], [11.68, 6.57, 3.67], [4.75, 5.36, 2.12], [11.29, 11.96, 1.94], [6.44, 7.71, 13.3], [2.35, 0.27, 12.37], [12.12, 8.73, 6.95], [1.26, 14.29, 8.6], [13.24, 12.9, 13.57], [9.09, 0.89, 2.91], [3.1, 9.79, 3.63], [11.68, 6.94, 14.17], [12.44, 1.62, 2.48], [13.4, 11.48, 0.84], [8.32, 11.41, 2.82], [0.22, 5.92, 5.4], [9.84, 6.13, 6.8], [11.17, 2.85, 8.56], [9.46, 1.08, 11.42], [12.12, 13.68, 7.57], [3.28, 13.79, 5.26], [7.06, 4.02, 13.83], [6.61, 11.97, 9.91], [11.7, 9.22, 13.6], [4.98, 1.66, 0.47], [5.24, 9.25, 2.81], [2.07, 12.77, 0.23], [5.19, 13.02, 2.1], [3.01, 6.73, 11.87], [3.47, 11.49, 8.17], [1.77, 1.45, 14.36], [11.84, 4.02, 12.26], [14.18, 0.12, 5.03], [13.43, 2.73, 7.87], [2.64, 4.6, 2.86], [14.04, 7.13, 10.47], [8.61, 12.09, 6.38], [2.8, 10.53, 0.05], [13.75, 5.56, 3.29]]}}, "density": {"method": "The volume that VASP's r²SCAN+rVV10 gave after the learned potential's quench.", "known_error": "It was about 4% under the measured density in 32 chalcogenide glasses and films.", "g_per_cm3": 3.97}, "thermal_conductivity": {"method": "Calculated by the harmonic theory of Allen and Feldman, in r²SCAN+rVV10 without spin, by our plane-wave PAW DFT code. That relaxed the cell's atoms again at its volume, to 0.003 eV/Å, and found its force constants by perturbation theory, at 300 eV and Γ. They were interpolated to 4×4×4 wavevectors, with the long-ranged forces of the Born charges. A mode's diffusivity sums its couplings to the others by the heat flux, and we gave that sum's delta function a Gaussian's standard deviation of 0.38 meV, which is four spacings of the lower half of the modes. The modes have Bose–Einstein statistics, and the structure is frozen at every temperature. Anharmonicity, the long free paths of sound waves, any electrons' heat and a film's interfaces are left out.", "known_error": "It usually reads low, and it failed its check on changes. For about 35 chalcogenide glasses and films at room temperature, it gave a median of about 0.75 of the measured value, and 0.6 to 1.15 for eight in ten. Most bulk selenides read about 0.7, as did Ge₂Sb₂Te₅, the best-measured film, while one laboratory's films and two Te-rich glasses mostly read high. It followed the changes among bulk Ge–Ga–Se glasses, but among like tellurides it did worse than assuming none. Other temperatures are unchecked, and many such glasses soften or crystallise below 600 K.", "at_300_k_w_per_m_k": 0.126, "along_x_y_and_z_at_300_k_w_per_m_k": [0.139, 0.12, 0.119], "by_temperature_w_per_m_k": {"100 K": 0.117, "150 K": 0.122, "200 K": 0.124, "250 K": 0.125, "300 K": 0.126, "400 K": 0.127, "500 K": 0.127, "600 K": 0.127}}, "dielectric_response": {"method": "Perturbation theory in r²SCAN+rVV10 by our DFT code, on one shifted k-point, with the ions' part from the harmonic modes at Γ. One soft mode can dominate that part in a cell.", "known_error": "These weren't checked against measurements, and defect levels in a quenched cell's gap can inflate them. In 99 chalcogenide cells the electronic constant was a median 6% above that of a method in VASP, and the static one 9%.", "electronic_dielectric_constant": 6.53, "static_dielectric_constant": 8.06, "mean_born_charges_e": {"Ge": 2.26, "S": -0.5, "Se": -0.26}}, "run_times": ["r²SCAN+rVV10 relaxation, perturbation theory with a field and Allen–Feldman sums in our DFT code (100 atoms): 1,134 s on 16 vCPUs (AMD EPYC)."]}